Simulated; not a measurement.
{"formula": "Cu2HfTe3", "space_group": "C2/m", "property": "point defect", "of": {"defect": "Cr on Hf's site"}, "method": {"name": "HSE06 supercell at one k-point, with the atoms held where r²SCAN left them after a search in PBEsol, and corrected for its size", "program": "VASP 6.6.1, with our DFT code for the band gap and the permittivities, and pydefect 0.10.1 for the correction", "known_error": "Twelve levels of V to Ni in five semiconductors, none an oxide or halide, lay 0.2 eV too near the valence band on average and up to 0.75."}, "notes": ["Charges from +2 to −4 were calculated, in a supercell of 48 atoms whose images lie 11.0 Å apart. There, at one mean-value k-point, away from Γ, VASP relaxed 40 defect structures with PBEsol, and then, with r²SCAN, the best at each charge that the defect held. A relaxation stops, often at its first step in the second functional, once it is predicted to gain under 4 meV more in the first or 8 meV in the second, and that gain is counted. One that runs out of steps may have up to 50 meV left. The size correction (after Kumagai and Oba) uses a static permittivity of 11 to 22 by axis, from our DFT code's perturbation theory with r²SCAN. That functional gives this crystal a direct gap of only 0.42 eV, so the permittivity is a rough one, from a coarse k-mesh that avoids the points of high symmetry.", "Where Cr has a partly filled d or f shell, its levels are less sure, since its structures and spins come from semilocal functionals, and a hybrid too can misplace such a shell.", "Only the nearest neighbours are listed, so longer bonds may be left out.", "The remaining notes are on the crystal's structure and ground state.", "The ground state's two gaps alone don't show whether spin–orbit coupling has inverted the bands.", "r²SCAN puts Cu's and Ag's filled d levels too high, so such a compound's gap is typically 0.6 to 1.1 eV too narrow, and can close."], "caution": "Some of these results are doubtful; see the notes after them.", "structure": {"cell": {"a": 20.421, "b": 4.079, "c": 7.314, "beta": 98.89}, "sites": [["Cu", "4i", 0.0487, 0, 0.1492], ["Cu", "4i", 0.2859, 0, 0.5752], ["Hf", "4i", 0.3535, 0, 0.9469], ["Te", "4i", 0.0807, 0, 0.8226], ["Te", "4i", 0.2496, 0, 0.2176], ["Te", "4i", 0.4152, 0, 0.6389]], "relaxed_in": "r²SCAN", "starting_structure": "a measured one from the Crystallography Open Database"}, "values": {"host_band_gap_eV": 0.55, "stable_charges": [0, -1], "further_charges_may_be_stable": true, "transition_levels": [{"charges": "0/-1", "above_valence_band_eV": null, "below_conduction_band_eV": null}]}, "ground_state": {"method": "r²SCAN", "program": "our DFT code", "energy_above_hull_meV_per_atom": 0, "magnetic_order": "none"}, "notes_on_the_results": {"notes": ["VASP then ran HSE06 on five of the defect's structures and on the perfect cell, with the atoms held. Those are the states that were stable in r²SCAN or might become so, with any other spin that lay lowest in PBEsol but that neither of the two could hold, and the hybrid hasn't tested any other charge. The valence-band top is the perfect cell's highest level, moved by r²SCAN's step from its k-point to the true top, and the gap of 0.5 eV is HSE06's by our DFT code. These values leave out spin–orbit coupling, which narrows the ground state's gap by 0.10 eV.", "As the Fermi level rises through the gap, the defect's charge goes from 0 to −1. (0/−1) isn't settled: at a charge of 0, a further hole may well be held like the one before it, but this method can't show by how much. It isn't known whether the defect can turn positive.", "Counting from the valence-band top, the study from r²SCAN's energies, in the same gap, has (0/−1) not settled.", "At a charge of −1, with three unpaired electrons and 86% of the atoms' spin on one Cr, it has 6 Te at 2.72 to 2.97 Å and 3 Cu at 2.85 to 3.29 Å, where Hf had 6 Te at 2.74 to 3.12 Å and 3 Cu at 2.85 to 3.01 Å.", "In HSE06 some of the charge is in a band at a charge of +2 and −4, so those are left out.", "These further numbers aren't settled. By HSE06's own states, at +2, 0, −1, −2 and −4, (0/−1) lies 0.04 eV inside the valence band. The energy of so spread a hole depends on the cell. At its one k-point, the perfect crystal's highest filled level lies 0.38 eV below the valence-band top, and the hole gains up to 0.11 eV by exchange with itself."]}, "run_times": {"this_property": ["Our DFT code, r²SCAN single point (12 atoms, 36 k-points): 8 s on 4 vCPUs (AMD EPYC 9R45).", "Our DFT code, HSE06 single point with band energies, 3 runs (12 atoms, 64 k-points): from 3.5 min (bands at 3 k-points) to 6.2 min (bands at 10 k-points) on 16 vCPUs (AMD EPYC), summing to 15 min.", "Our DFT code, HSE06 single point (12 atoms, 64 k-points): 3.0 min on 16 vCPUs (AMD EPYC).", "Our DFT code, r²SCAN single point with band energies (12 atoms, 80 k-points, bands at 4 k-points): 13 s on 4 vCPUs (Intel Xeon 6975P-C).", "Our DFT code, r²SCAN DFPT permittivity and Born charges with their ground state (12 atoms, 36 k-points): 3.2 min on 16 vCPUs (AMD EPYC).", "Our DFT code, r²SCAN DFPT Γ-point phonons with their ground state (12 atoms, 36 k-points): 29 min on 16 vCPUs (Intel Xeon).", "pydefect, finite-size charge corrections, 45 runs: 2 to 3 s each on 4 vCPUs (AMD EPYC), summing to 1.9 min.", "Its runs, timed or not, include those on the perfect crystal, and the semilocal search for the defect's structures."]}}